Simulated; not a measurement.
{"formula": "AgInCr4Te8", "space_group": "F-43m", "property": "Bader charges", "method": {"name": "r²SCAN+rVV10, with Bader's analysis of the density", "program": "our DFT code", "known_error": "In our tests on over 100 crystals, our DFT code's and VASP's mean charges of an element differed by 0.01 e in the median, and by about 0.3 e at most, in perchlorates, where our DFT code's match a calculation with all the electrons."}, "notes": ["Sites are numbered by element in the order of the structure's list, and are given only where an element's atoms differ by 0.05 e or more.", "A Bader charge is not an oxidation state: in a salt it's usually smaller, and in an alloy it also counts how the atoms share the space.", "Our own script averages the atoms' charges, and gives any maximum of the density on a bond between two like atoms of a non-metal or metalloid to those atoms.", "Electrons between the atoms, as in an electride, count as an atom's unless the density has a maximum there.", "The values leave out spin–orbit coupling.", "The remaining notes are on the crystal's structure and ground state.", "r²SCAN+rVV10 can give a metal moments that are too large, or that the real one lacks, and can choose the wrong order."], "caution": "The crystal's structure or ground state is in some doubt; see the notes after the results.", "structure": {"cell": {"a": 11.57}, "sites": [["Ag", "4a", 0, 0, 0], ["In", "4c", 0.25, 0.25, 0.25], ["Cr", "16e", 0.6288, 0.6288, 0.6288], ["Te", "16e", 0.389, 0.389, 0.389], ["Te", "16e", 0.8628, 0.8628, 0.8628]], "relaxed_in": "r²SCAN+rVV10", "starting_structure": "a calculated one, made by putting other elements into a structure from the Materials Project or the Crystallography Open Database and relaxing it with the learned potential PET-OMat"}, "values": {"mean_charges_e": {"Ag": 0.14, "In": 0.81, "Cr": 1.03, "Te": -0.63}, "charges_of_unlike_sites_e": {"Te1": -0.67, "Te2": -0.59}, "mean_basin_volumes_Å3": {"Ag": 25.1, "In": 24.6, "Cr": 12.5, "Te": 36.0}}, "ground_state": {"method": "r²SCAN+rVV10", "program": "our DFT code", "energy_above_hull_meV_per_atom": 0, "magnetic_order": "ferromagnetic"}, "notes_on_the_results": {"notes": ["The remaining notes are on the crystal's structure and ground state.", "The ground state's bands, in r²SCAN+rVV10, touch or overlap only slightly, and that functional can close a real gap."]}, "run_times": {"this_property": ["Our DFT code, r²SCAN+rVV10 single point with Bader charges (14 atoms, 6×6×6 k-mesh, spin-polarised): 53 s on 16 vCPUs (AMD EPYC)."]}}